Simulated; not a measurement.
{"formula": "CaGa2As2", "space_group": "P6_3/mmc", "property": "point defect", "of": {"defect": "Se on As's site"}, "method": {"name": "r²SCAN supercell at one k-point, searched from several starting structures in PBEsol, corrected for its size, and set against HSE06's band edges", "program": "VASP 6.6.1, with our DFT code for the band edges and the permittivity, and pydefect 0.10.1 for the correction"}, "notes": ["Only the nearest neighbours are listed, so longer bonds may be left out."], "caution": "Some of these results are doubtful; see the notes after them.", "structure": {"cell": {"a": 3.975, "c": 16.729}, "sites": [["Ca", "2a", 0, 0, 0], ["Ga", "4f", "1/3", "2/3", 0.1769], ["As", "4f", "1/3", "2/3", 0.6153]], "relaxed_in": "r²SCAN", "starting_structure": "a guess, made by putting other elements into another crystal's structure, and relaxing or resizing it with learned potentials"}, "values": {"host_band_gap_eV": 0.48, "stable_charges": null, "transition_levels": [{"charges": "+1/0", "above_valence_band_eV": null, "below_conduction_band_eV": null}], "formation_energy_with_fermi_level_at_valence_band_top_eV": {"+1": 1.65, "0": null}, "formation_energy_with_fermi_level_in_mid_gap_eV": 1.89, "growth_for_these_energies": {"favours_the_defect": "most", "chemical_potentials_from_elements_at_0_K_eV": {"Se": -2.58, "As": -0.9}, "in_equilibrium_with": ["solid GaAs from the Materials Project", "solid CaGa₄ from the Materials Project", "solid CaSe from the Materials Project"]}}, "ground_state": {"method": "r²SCAN", "program": "our DFT code", "energy_above_hull_meV_per_atom": 0, "magnetic_order": "none"}, "notes_on_the_results": {"notes": ["Charges from +1 to −1 were calculated, in a supercell of 70 atoms whose images lie 10.5 Å apart. There, at one mean-value k-point, away from Γ, VASP relaxed twelve defect structures with PBEsol, and then, with r²SCAN, the best at each charge that the defect held. A relaxation stops, often at its first step in the second functional, once it is predicted to gain under 4 meV more in the first or 8 meV in the second, and that gain is counted. One that runs out of steps may have up to 50 meV left. The size correction (after Kumagai and Oba) uses a static permittivity of 16 to 20 by axis, from our DFT code's perturbation theory with r²SCAN. That functional gives this crystal a direct gap of only 0.44 eV, so the permittivity is a rough one, from a coarse k-mesh that avoids the points of high symmetry.", "Aligned by the mean electrostatic potential, HSE06's valence-band top lies 0.09 eV below r²SCAN's, and its conduction-band bottom 0.14 eV above r²SCAN's, whose gap is 0.25 eV with the supercell's settings. Unless it is said below, a deep level stays put while those edges move, so its depth changes by that edge's shift.", "The level (+1/0) isn't settled: at a charge of 0, the search for a trapped electron found only one that has at most a quarter of its orbital on any one atom, and whose depth this method can't give. Whatever that state's energy, the charges +1 and −1 cross 0.39 eV above the valence-band top and 0.09 eV below the conduction-band bottom, so the donor level is at least that deep.", "At a charge of +1, it has 3 Ga at 2.62 to 2.66 Å and 3 Ca at 3.06 Å, where As had 3 Ga at 2.52 Å and 3 Ca at 3.00 Å. At a charge of −1, it has 2 Ga at 2.56 Å and 3 Ca at 2.92 to 2.99 Å, where As had 3 Ga at 2.52 Å and 3 Ca at 3.00 Å (of which 1 Ga is now 4.22 Å away), and one Ga atom has moved 1.6 Å away from the defect's site.", "These further numbers aren't settled. A state at a charge of 0 isn't counted, since a carrier might trap itself more deeply. If it is counted, then by r²SCAN's own states, at +1, 0 and −1, (+1/0) lies 0.02 eV inside the conduction band. At a charge of 0 the search for a trapped electron found one that is bound by 0.02 eV, but only 14% of it lies on its leading atom. The distortion that traps the electron costs 0.17 eV, so that its light would peak at 0.29 eV.", "Whether a charge more negative than 0 is stable isn't known, since that turns on an energy that this method can't give.", "These numbers aren't settled, and are only for information. The charges that came out stable are +1 and −1. With the Fermi level at the valence-band top, the formation energy came out at 2.12 eV or less at a charge of 0 and 2.44 eV at −1. A bound isn't a run's energy, but that of the next charge with a weakly bound carrier added. Counted from the valence-band top, the runs put the level (+1/−1) at 0.39 eV.", "The remaining notes are on the crystal's structure and ground state.", "In r²SCAN, a gap as narrow as this crystal's is often half the real one, or less."], "on_the_method": {"known_error": "Twenty donors' levels were 0.15 eV from measured ones on average, but the seven deeper than 0.1 eV were 0.4 off and the worst 1.4; formation energies were 0.5 eV off for Schottky and Frenkel pairs, nearly all in halides, and a like calculation of neutral oxygen vacancies was 0.8 eV off."}}, "run_times": {"this_property": ["Our DFT code, r²SCAN single point (10 atoms, 72 k-points): 11 s on 4 vCPUs (Intel Xeon).", "Our DFT code, HSE06 single point with band energies, 2 runs (10 atoms, 98 k-points): 47 s (bands at 1 k-point) and 58 s (bands at 3 k-points) on 16 vCPUs (AMD EPYC).", "Our DFT code, r²SCAN single point with band energies (10 atoms, 128 k-points, bands at 4 k-points): 11 s on 4 vCPUs (Intel Xeon).", "Our DFT code, r²SCAN DFPT permittivity and Born charges with their ground state (10 atoms, 72 k-points): 87 s on 16 vCPUs (AMD EPYC).", "Our DFT code, r²SCAN DFPT Γ-point phonons with their ground state (10 atoms, 72 k-points): 12 min on 16 vCPUs (Intel Xeon).", "pydefect, finite-size charge corrections, 15 runs: 2 to 4 s each on 4 vCPUs, summing to 35 s.", "Its runs, timed or not, include those on the perfect crystal, and any on an element, but not those behind its hull of competing phases."]}}